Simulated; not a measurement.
{"formula": "SrGa2Sn4", "space_group": "Cmmm", "property": "plasma frequency and Fermi velocity", "method": {"name": "r²SCAN", "program": "The DFT code and BoltzTraP2 26.3.1", "known_error": "In our tests on 28 metals, its plasma frequencies missed the measured ones by 13% in the median and were mostly too high, most of all in the magnets Fe and FeSn, at 1.7 and 2.6 times the measured."}, "notes": ["BoltzTraP2 interpolated the bands from 1296 irreducible k-points. The sums over the Fermi surface are at 300 K, without spin–orbit coupling. The plasma frequency is Drude's, unscreened. All electrons are taken to have one mean free path λ, which isn't calculated. Correlations that make electrons heavier are left out.", "The remaining notes are on the crystal's structure and ground state.", "r²SCAN puts grey tin, the reference for Sn, about 0.1 eV per atom too far below white tin, the metal (against the real difference in Mehl et al., arXiv:2010.07168). So a metal's formation energy can be about 0.1 eV too high for each Sn atom, as our fit to measured intermetallics also finds, with a wide scatter. That changes its energy above the hull only where elemental Sn is a competing phase."], "values": {"plasma_frequency_eV": 5.16, "rms_fermi_velocity_1e5_m_per_s": 8.41, "resistivity_times_mean_free_path_1e-16_ohm_m2": 16.7, "lowest_plasma_frequency_eV": 2.4, "highest_plasma_frequency_eV": 6.23, "resistivity_times_mean_free_path_along_best_axis_1e-16_ohm_m2": 12.0, "resistivity_times_mean_free_path_along_worst_axis_1e-16_ohm_m2": 57.3}, "structure": {"cell": {"a": 4.458, "b": 19.333, "c": 4.461}, "sites": [["Sr", "2a", 0, 0, 0], ["Ga", "4j", 0, 0.4345, 0.5], ["Sn", "4i", 0, 0.3391, 0], ["Sn", "4j", 0, 0.1629, 0.5]], "relaxed_in": "r²SCAN", "starting_structure": "a calculated one from the Alexandria database"}, "ground_state": {"method": "r²SCAN", "program": "dft", "energy_above_hull_meV_per_atom": 161, "magnetic_order": "none"}, "notes_on_the_results": {"notes": ["The plasma frequency is 6.23 eV along a, 5.96 along c and 2.40 along b, with a root mean square of 5.16. On their own k-mesh, these sums have 0.40 states per eV and atom at the Fermi level.", "The resistivity times λ is 12.0 × 10⁻¹⁶ Ω m² along a, 12.7 along c and 57.3 along b, with a harmonic mean of 16.7."]}, "run_times": {"this_property": ["r²SCAN single point with band energies (7 atoms, 280 k-points, bands at 85 k-points): 41 s on 4 vCPUs (Intel Xeon).", "r²SCAN single point with band energies, 6 runs (7 atoms, 280 k-points): from 8 s to 30 s (both of those: bands at 320 k-points) on 16 vCPUs, summing to 95 s.", "BoltzTraP2, band interpolation and Boltzmann transport, 4 runs (7 atoms, 5 bands): from 5 s (85 irreducible k-points) to 15 s (1,296 irreducible k-points) on 4 vCPUs (AMD EPYC), summing to 36 s.", "Together these used 30 vCPU-minutes."]}}